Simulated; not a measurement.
{"material": "Ge/Si₀.₈₁₂₅Ge₀.₁₈₇₅ on Si₀.₂₅Ge₀.₇₅(001)", "family": "junctions of silicon, germanium and tin", "design": {"substrate": "Si0.25Ge0.75", "face": "001", "first": "Ge", "second": "Si0.8125Ge0.1875"}, "junction": "Ge/Si₀.₈₁₂₅Ge₀.₁₈₇₅ on Si₀.₂₅Ge₀.₇₅(001)", "substrate": "Si0.25Ge0.75", "face": "001", "method": "VASP. Each layer is strained to the substrate's lattice and relaxed in r²SCAN+rVV10. Its band edges are HSE06's, plus the shift that spin–orbit coupling gives the valence edge in r²SCAN. A superlattice of the two, relaxed in r²SCAN, lines them up. An alloy's conduction edge is the centre of its lowest unfolded valley. Its valence edge comes from the centre of its cell's three top levels, split again by the standard three-band formula, with its parents' calculated splitting under this strain and the cell's own strength of spin–orbit coupling.", "check_against_measurements": {"summary": "Against 19 measured junctions on (001), the barrier for holes missed by 0.10 eV on average, which passed narrowly. Most were measured by only one laboratory each, 17 have pure silicon as one side, and only three differ in tin, by up to 10%. The four barriers for electrons all join silicon to alloys with at most 35% germanium, so those in germanium-rich or tin alloys are unchecked, as are junctions of germanium with its tin alloys, the (110) face and the gaps.", "properties": {"barrier for holes": {"bar": "met", "least_change_taken_as_resolved": "0.2 eV"}, "barrier for electrons": {"bar": "missed, with only four measured junctions against the six needed, though those were 0.05 eV off on average", "least_change_taken_as_resolved": "0.2 eV"}}}, "limits": "The atoms are at rest and the interfaces abrupt. Each layer is taken as coherent and uniform, whether or not it could be grown so. This method's gaps are mostly too small, by up to about 0.3 eV in cubic III–V compounds, 0.5 in cubic II–VI ones and 0.9 in ZnO, so it can close a narrow gap that is really open. Against the centre of the top levels in cells of 256 atoms, in r²SCAN without spin–orbit coupling, an alloy's valence edge was mostly within 0.04 eV, but up to 0.12 too low in alloys of very unlike anions, whose highest, partly localised level lay up to 0.18 above it. The small cell also mixes the valleys, so the conduction edge can lie 0.3 eV above the cell's lowest level, and is then uncertain by about 0.1.", "definition": "A barrier is the step in energy that a carrier meets in passing from the first layer into the second, as the mean of the superlattice's two interfaces. For electrons it is the second layer's conduction edge less the first's, and for holes the first layer's valence edge less the second's.", "barriers_eV": {"HSE06": {"electrons": -0.581, "holes": 0.472}, "HSE06 with spin–orbit coupling": {"electrons": -0.581, "holes": 0.562}}, "alignment_as_calculated": "of type II, with electrons in the second layer and holes in the first, whose edges lie 0.12 eV apart (within the method's error of touching)", "first_layer": {"material": "Ge", "cell": "four atoms", "unstrained_a_by_Vegards_law_A": 5.65, "mean_strain_in_plane_percent": -0.96, "strain_along_growth_axis_percent": 0.76, "mean_tensile_stress_in_plane_GPa": -1.5, "mean_bond_lengths_A": {"Ge–Ge": 2.437}, "band_gap_eV": {"HSE06": 0.8, "HSE06 with spin–orbit coupling": 0.704}, "HSE06_valleys_above_conduction_edge_eV": {"L": [0.0, 0.0, 0.0, 0.0], "Δ": [0.13, 0.13, 0.3], "Γ": [0.17], "X": [0.34, 0.34, 0.48]}, "r2SCAN_splitting_of_top_two_valence_bands_eV": 0.078, "structure_before_relaxing": {"cell_A": [[3.957, 0.0, 0.0], [0.0, 3.957, 0.0], [0.0, 0.0, 5.701]], "symbols": ["Ge", "Ge", "Ge", "Ge"], "positions_A": [[0.0, 0.0, 0.713], [1.978, 0.0, 2.138], [1.978, 1.978, 3.563], [0.0, 1.978, 4.989]]}, "structure_after_relaxing": {"cell_A": [[3.957, 0.0, 0.0], [0.0, 3.957, 0.0], [0.0, 0.0, 5.693]], "symbols": ["Ge", "Ge", "Ge", "Ge"], "positions_A": [[0.0, -0.0, 0.712], [1.978, 0.0, 2.135], [1.978, 1.978, 3.558], [-0.0, 1.978, 4.981]]}}, "second_layer": {"material": "Si0.8125Ge0.1875", "cell": "one special quasirandom structure of 32 atoms", "unstrained_a_by_Vegards_law_A": 5.473, "mean_strain_in_plane_percent": 2.25, "strain_along_growth_axis_percent": -1.84, "mean_tensile_stress_in_plane_GPa": 3.9, "mean_bond_lengths_A": {"Ge–Ge": 2.455, "Si–Ge": 2.412, "Si–Si": 2.379}, "band_gap_eV": {"HSE06": 0.691, "HSE06 with spin–orbit coupling": 0.684}, "HSE06_valleys_above_conduction_edge_eV": {"Δ": [0.39, 0.39, 0.0], "X": [0.46, 0.47, 0.17], "L": [0.91, 0.89, 0.89, 0.91], "Γ": [2.22]}, "splitting_of_top_two_valence_bands_from_its_parents_under_this_strain_eV": 0.26, "small_cells_own_highest_level_above_the_valence_edge_eV": -0.002, "structure_before_relaxing": {"cell_A": [[7.914, 0.0, 0.0], [0.0, 7.914, 0.0], [0.0, 0.0, 10.72]], "symbols": ["Si", "Si", "Si", "Si", "Si", "Si", "Ge", "Si", "Si", "Ge", "Si", "Si", "Si", "Si", "Si", "Si", "Si", "Ge", "Ge", "Si", "Si", "Si", "Si", "Ge", "Si", "Si", "Si", "Si", "Si", "Si", "Si", "Ge"], "positions_A": [[0.0, 0.0, 0.67], [1.978, 0.0, 2.01], [1.978, 1.978, 3.35], [0.0, 1.978, 4.69], [0.0, 0.0, 6.03], [1.978, 0.0, 7.37], [1.978, 1.978, 8.71], [0.0, 1.978, 10.05], [0.0, 3.957, 0.67], [1.978, 3.957, 2.01], [1.978, 5.935, 3.35], [0.0, 5.935, 4.69], [0.0, 3.957, 6.03], [1.978, 3.957, 7.37], [1.978, 5.935, 8.71], [0.0, 5.935, 10.05], [3.957, 0.0, 0.67], [5.935, 0.0, 2.01], [5.935, 1.978, 3.35], [3.957, 1.978, 4.69], [3.957, 0.0, 6.03], [5.935, 0.0, 7.37], [5.935, 1.978, 8.71], [3.957, 1.978, 10.05], [3.957, 3.957, 0.67], [5.935, 3.957, 2.01], [5.935, 5.935, 3.35], [3.957, 5.935, 4.69], [3.957, 3.957, 6.03], [5.935, 3.957, 7.37], [5.935, 5.935, 8.71], [3.957, 5.935, 10.05]]}, "structure_after_relaxing": {"cell_A": [[7.914, 0.0, 0.0], [0.0, 7.914, 0.0], [0.0, 0.0, 10.745]], "symbols": ["Si", "Si", "Si", "Si", "Si", "Si", "Ge", "Si", "Si", "Ge", "Si", "Si", "Si", "Si", "Si", "Si", "Si", "Ge", "Ge", "Si", "Si", "Si", "Si", "Ge", "Si", "Si", "Si", "Si", "Si", "Si", "Si", "Ge"], "positions_A": [[0.023, -0.006, 0.651], [1.972, -0.001, 2.025], [1.976, 1.954, 3.383], [0.026, 1.978, 4.73], [-0.003, -0.008, 6.038], [1.971, -0.028, 7.362], [1.952, 1.983, 8.705], [-0.025, 1.979, 10.082], [-0.025, 3.964, 0.651], [1.971, 3.957, 2.025], [1.975, 5.959, 3.381], [-0.002, 5.935, 4.704], [0.006, 3.963, 6.038], [1.972, 3.986, 7.362], [1.953, 5.932, 8.704], [0.002, 5.936, 10.056], [3.933, -0.007, 0.692], [5.942, -0.03, 2.01], [5.938, 2.004, 3.385], [3.932, 1.978, 4.733], [3.96, -0.008, 6.05], [5.944, -0.001, 7.376], [5.961, 1.974, 8.706], [3.984, 1.979, 10.085], [3.98, 3.965, 0.691], [5.941, 3.986, 2.011], [5.939, 5.911, 3.383], [3.96, 5.935, 4.707], [3.953, 3.963, 6.05], [5.944, 3.957, 7.376], [5.96, 5.939, 8.704], [3.953, 5.936, 10.057]]}}, "superlattice_before_relaxing": {"cell_A": [[7.914, 0.0, 0.0], [0.0, 7.914, 0.0], [0.0, 0.0, 33.195]], "symbols": ["Ge", "Ge", "Ge", "Ge", "Ge", "Ge", "Ge", "Ge", "Ge", "Ge", "Ge", "Ge", "Ge", "Ge", "Ge", "Ge", "Ge", "Ge", "Ge", "Ge", "Ge", "Ge", "Ge", "Ge", "Ge", "Ge", "Ge", "Ge", "Ge", "Ge", "Ge", "Ge", "Ge", "Ge", "Ge", "Ge", "Ge", "Ge", "Ge", "Ge", "Ge", "Ge", "Ge", "Ge", "Ge", "Ge", "Ge", "Ge", "Si", "Si", "Si", "Si", "Si", "Si", "Ge", "Si", "Si", "Ge", "Si", "Si", "Si", "Si", "Si", "Si", "Si", "Ge", "Ge", "Si", "Si", "Si", "Si", "Ge", "Si", "Si", "Si", "Si", "Si", "Si", "Si", "Ge", "Si", "Si", "Si", "Si", "Si", "Ge", "Si", "Si", "Si", "Ge", "Ge", "Si", "Si", "Si", "Si", "Si"], "positions_A": [[0.0, 0.0, 0.712], [1.978, 0.0, 2.135], [1.978, 1.978, 3.558], [0.0, 1.978, 4.981], [0.0, 0.0, 6.404], [1.978, 0.0, 7.828], [1.978, 1.978, 9.251], [0.0, 1.978, 10.674], [0.0, 0.0, 12.097], [1.978, 0.0, 13.52], [1.978, 1.978, 14.944], [0.0, 1.978, 16.367], [0.0, 3.957, 0.712], [1.978, 3.957, 2.135], [1.978, 5.935, 3.558], [0.0, 5.935, 4.981], [0.0, 3.957, 6.404], [1.978, 3.957, 7.828], [1.978, 5.935, 9.251], [0.0, 5.935, 10.674], [0.0, 3.957, 12.097], [1.978, 3.957, 13.52], [1.978, 5.935, 14.944], [0.0, 5.935, 16.367], [3.957, 0.0, 0.712], [5.935, 0.0, 2.135], [5.935, 1.978, 3.558], [3.957, 1.978, 4.981], [3.957, 0.0, 6.404], [5.935, 0.0, 7.828], [5.935, 1.978, 9.251], [3.957, 1.978, 10.674], [3.957, 0.0, 12.097], [5.935, 0.0, 13.52], [5.935, 1.978, 14.944], [3.957, 1.978, 16.367], [3.957, 3.957, 0.712], [5.935, 3.957, 2.135], [5.935, 5.935, 3.558], [3.957, 5.935, 4.981], [3.957, 3.957, 6.404], [5.935, 3.957, 7.828], [5.935, 5.935, 9.251], [3.957, 5.935, 10.674], [3.957, 3.957, 12.097], [5.935, 3.957, 13.52], [5.935, 5.935, 14.944], [3.957, 5.935, 16.367], [0.023, 7.908, 17.73], [1.972, 7.913, 19.104], [1.976, 1.954, 20.462], [0.026, 1.978, 21.809], [7.911, 7.906, 23.116], [1.971, 7.886, 24.441], [1.952, 1.983, 25.784], [7.889, 1.979, 27.161], [7.889, 3.964, 17.73], [1.971, 3.957, 19.103], [1.975, 5.959, 20.46], [7.912, 5.935, 21.783], [0.006, 3.963, 23.116], [1.972, 3.986, 24.441], [1.953, 5.932, 25.783], [0.002, 5.936, 27.134], [3.933, 7.907, 17.77], [5.942, 7.884, 19.089], [5.938, 2.004, 20.463], [3.932, 1.978, 21.811], [3.96, 7.906, 23.128], [5.944, 7.913, 24.455], [5.961, 1.974, 25.784], [3.984, 1.979, 27.163], [3.98, 3.965, 17.77], [5.941, 3.986, 19.089], [5.939, 5.911, 20.461], [3.96, 5.935, 21.785], [3.953, 3.963, 23.128], [5.944, 3.957, 24.455], [5.96, 5.939, 25.782], [3.953, 5.936, 27.135], [0.023, 7.908, 28.475], [1.972, 7.913, 29.848], [1.976, 1.954, 31.206], [0.026, 1.978, 32.554], [7.889, 3.964, 28.474], [1.971, 3.957, 29.848], [1.975, 5.959, 31.204], [7.912, 5.935, 32.528], [3.933, 7.907, 28.515], [5.942, 7.884, 29.833], [5.938, 2.004, 31.208], [3.932, 1.978, 32.556], [3.98, 3.965, 28.515], [5.941, 3.986, 29.834], [5.939, 5.911, 31.206], [3.96, 5.935, 32.53]]}, "superlattice_after_relaxing": {"cell_A": [[7.914, 0.0, 0.0], [0.0, 7.914, 0.0], [0.0, 0.0, 33.195]], "symbols": ["Ge", "Ge", "Ge", "Ge", "Ge", "Ge", "Ge", "Ge", "Ge", "Ge", "Ge", "Ge", "Ge", "Ge", "Ge", "Ge", "Ge", "Ge", "Ge", "Ge", "Ge", "Ge", "Ge", "Ge", "Ge", "Ge", "Ge", "Ge", "Ge", "Ge", "Ge", "Ge", "Ge", "Ge", "Ge", "Ge", "Ge", "Ge", "Ge", "Ge", "Ge", "Ge", "Ge", "Ge", "Ge", "Ge", "Ge", "Ge", "Si", "Si", "Si", "Si", "Si", "Si", "Ge", "Si", "Si", "Ge", "Si", "Si", "Si", "Si", "Si", "Si", "Si", "Ge", "Ge", "Si", "Si", "Si", "Si", "Ge", "Si", "Si", "Si", "Si", "Si", "Si", "Si", "Ge", "Si", "Si", "Si", "Si", "Si", "Ge", "Si", "Si", "Si", "Ge", "Ge", "Si", "Si", "Si", "Si", "Si"], "positions_A": [[-0.0, -0.004, 0.703], [1.98, -0.006, 2.132], [1.979, 1.977, 3.553], [-0.0, 1.978, 4.978], [-0.001, 0.0, 6.404], [1.978, -0.0, 7.829], [1.978, 1.979, 9.255], [-0.0, 1.978, 10.68], [0.001, 0.001, 12.106], [1.979, 0.002, 13.534], [1.98, 1.984, 14.959], [0.0, 1.979, 16.391], [0.011, 3.96, 0.703], [1.98, 3.962, 2.14], [1.979, 5.937, 3.562], [-0.002, 5.935, 4.98], [-0.001, 3.956, 6.404], [1.978, 3.957, 7.829], [1.978, 5.935, 9.255], [0.0, 5.935, 10.681], [-0.002, 3.956, 12.106], [1.979, 3.955, 13.526], [1.98, 5.93, 14.949], [0.006, 5.936, 16.383], [3.957, -0.004, 0.697], [5.934, -0.0, 2.129], [5.934, 1.98, 3.551], [3.957, 1.978, 4.979], [3.958, 0.0, 6.405], [5.936, 0.0, 7.83], [5.936, 1.978, 9.255], [3.957, 1.978, 10.68], [3.956, 0.001, 12.106], [5.935, 0.001, 13.529], [5.935, 1.973, 14.96], [3.957, 1.979, 16.391], [3.946, 3.96, 0.697], [5.934, 3.956, 2.121], [5.935, 5.934, 3.551], [3.959, 5.935, 4.981], [3.958, 3.956, 6.405], [5.936, 3.956, 7.83], [5.936, 5.936, 9.255], [3.957, 5.935, 10.681], [3.959, 3.956, 12.106], [5.935, 3.957, 13.537], [5.935, 5.941, 14.959], [3.951, 5.936, 16.383], [0.03, 7.911, 17.755], [1.981, 7.913, 19.11], [1.98, 1.954, 20.466], [0.026, 1.978, 21.807], [7.91, 7.906, 23.112], [1.97, 7.885, 24.437], [1.952, 1.983, 25.78], [7.888, 1.979, 27.156], [7.894, 3.962, 17.755], [1.98, 3.957, 19.11], [1.98, 5.959, 20.464], [7.91, 5.935, 21.777], [0.005, 3.964, 23.112], [1.97, 3.986, 24.437], [1.952, 5.932, 25.778], [0.002, 5.936, 27.128], [3.928, 7.911, 17.754], [5.934, 7.89, 19.083], [5.935, 2.005, 20.466], [3.932, 1.978, 21.816], [3.961, 7.906, 23.129], [5.945, 7.913, 24.452], [5.962, 1.975, 25.78], [3.985, 1.979, 27.161], [3.976, 3.962, 17.753], [5.933, 3.981, 19.084], [5.935, 5.911, 20.454], [3.962, 5.935, 21.787], [3.954, 3.964, 23.129], [5.945, 3.957, 24.453], [5.961, 5.939, 25.778], [3.953, 5.936, 27.13], [0.023, 7.907, 28.467], [1.969, 7.913, 29.841], [1.972, 1.954, 31.196], [0.026, 1.978, 32.541], [7.888, 3.965, 28.467], [1.969, 3.957, 29.84], [1.972, 5.959, 31.195], [7.917, 5.935, 32.522], [3.933, 7.906, 28.511], [5.943, 7.882, 29.827], [5.941, 2.005, 31.198], [3.931, 1.978, 32.531], [3.981, 3.967, 28.511], [5.943, 3.989, 29.828], [5.941, 5.911, 31.206], [3.954, 5.935, 32.512]]}, "run_times": ["r²SCAN+rVV10 relaxation of a strained layer in VASP, 2 runs (4 to 32 atoms): 183 to 1,111 s each on 16 vCPUs (AMD EPYC, Intel Xeon).", "r²SCAN and HSE06 levels of a strained layer in VASP, 2 runs (4 to 32 atoms): 183 to 574 s each on 16 vCPUs (Intel Xeon).", "r²SCAN levels of a strained layer, without and with spin–orbit coupling, in VASP, 2 runs (4 to 32 atoms): 90 to 434 s each on 16 vCPUs (AMD EPYC).", "r²SCAN relaxation of the superlattice in VASP (96 atoms): 840 s on 60 vCPUs (AMD EPYC)."]}